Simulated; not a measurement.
{"formula": "Mg9InAl2", "space_group": "P4/mmm", "property": "plasma frequency and Fermi velocity", "method": {"name": "r²SCAN", "program": "The DFT code and BoltzTraP2 26.3.1", "known_error": "In our tests on 28 metals, its plasma frequencies missed the measured ones by 13% in the median and were mostly too high, most of all in the magnets Fe and FeSn, at 1.7 and 2.6 times the measured."}, "notes": ["BoltzTraP2 interpolated the bands from 3542 irreducible k-points. The sums over the Fermi surface are at 300 K, without spin–orbit coupling. The plasma frequency is Drude's, unscreened. All electrons are taken to have one mean free path λ, which isn't calculated. Correlations that make electrons heavier are left out."], "structure": {"cell": {"a": 4.388, "c": 13.198}, "sites": [["Mg", "1a", 0, 0, 0], ["Mg", "2e", 0, 0.5, 0.5], ["Mg", "2g", 0, 0, 0.336], ["Mg", "4i", 0, 0.5, 0.173], ["In", "1c", 0.5, 0.5, 0], ["Al", "2h", 0.5, 0.5, 0.3357]], "relaxed_in": "r²SCAN", "starting_structure": "a calculated one from the Alexandria database"}, "values": {"plasma_frequency_eV": 7.37, "rms_fermi_velocity_1e5_m_per_s": 10.8, "resistivity_times_mean_free_path_1e-16_ohm_m2": 10.1, "lowest_plasma_frequency_eV": 6.96, "highest_plasma_frequency_eV": 7.56, "resistivity_times_mean_free_path_along_best_axis_1e-16_ohm_m2": 9.69, "resistivity_times_mean_free_path_along_worst_axis_1e-16_ohm_m2": 11.1}, "ground_state": {"method": "r²SCAN", "program": "dft", "energy_above_hull_meV_per_atom": 17, "magnetic_order": "none"}, "notes_on_the_results": {"notes": ["The plasma frequency is 7.56 eV in the ab plane and 6.96 along c, with a root mean square of 7.37. On their own k-mesh, these sums have 0.38 states per eV and atom at the Fermi level.", "The resistivity times λ is 9.69 × 10⁻¹⁶ Ω m² in the ab plane and 11.1 along c, with a harmonic mean of 10.1."]}, "run_times": {"this_property": ["r²SCAN single point with band energies (12 atoms, 243 k-points, bands at 44 k-points): 16 s on 4 vCPUs (AMD EPYC).", "r²SCAN single point with band energies, 11 runs (12 atoms, 243 k-points): from 9 s (bands at 98 k-points) to 43 s (bands at 1,771 k-points) on 16 vCPUs (AMD EPYC), summing to 3.4 min.", "BoltzTraP2, band interpolation and Boltzmann transport, 5 runs (12 atoms): from 18 s (11 bands, 44 irreducible k-points) to 33 s (12 bands, 1,360 irreducible k-points) on 4 vCPUs (AMD EPYC), summing to 1.9 min.", "BoltzTraP2, band interpolation and Boltzmann transport (12 atoms, 12 bands, 3,542 irreducible k-points): 75 s on 32 vCPUs (AMD EPYC).", "Together these used 1.7 vCPU-hours."]}}